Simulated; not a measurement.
{"material": "amorphous SnO₂ on monolayer WS₂", "family": "amorphous insulators on monolayer channels", "design": {"channel": "WS2", "host": "Sn", "guest": null, "share": 0.3, "nitrogen": 0}, "what": "one periodic stack of amorphous SnO₂ and monolayer WS₂, with two interfaces", "formula": "Sn40W12H8O84S24", "method": "A stack is periodic, with one perfect trigonal prismatic sheet of 12 formula units between the two faces of a film of the insulator. The film was melted and quenched alone by the learned potential PET-MAD, with every mass set to 25 u, and four hydrogens on each face, which extra anions balance (two H₂O in an oxide). Restraints kept it within 21 Å, the anions apart, and each hydrogen on an anion near its face. That potential, with D3's dispersion, laid the sheet on the film and set the stack's height. Then r²SCAN+rVV10 relaxed its atoms for up to about eight steps at Γ, and r²SCAN at one other k-point lined up the sheet and the film's middle by the potentials at their atoms. The insulator's edges are medians over 6 cells of the glass alone, which PET-MAD quenched and r²SCAN relaxed. They are from PBE0 with 1/ε∞ of exact exchange, in one snapshot of PET-MAD's zero-point and 300 K vibrations. The sheet is cut from the 2H crystal, as r²SCAN+rVV10 relaxes that. Its edges are the free sheet's in HSE06, each moved as spin–orbit coupling moves r²SCAN's. The code is our DFT code, but for the crystal, the spin–orbit shifts and the glass's ε∞, which are VASP's.", "check_against_measurements": {"summary": "This method failed its check, against 20 barriers for holes by photoemission on MoS₂ and WS₂ of one or more layers. A change of insulator was 1.31 eV off (root mean square), where 0.5 was allowed and predicting no change gives 1.28. The values were 1.0 eV off, and the worst, one each of TiO₂ and ZnO, 2.5 eV. Three changes of channel on silica were 0.95 eV off, against 0.57. Six conduction edges by internal photoemission were from 0.4 eV too low to 1.4 eV too high. These figures are from before hydrogen was tethered to the anions in the melt. The channel's gap, which the barrier for electrons subtracts, is unchecked, as are the density, the permittivity and the bonds.", "properties": {}}, "caveats": ["The barriers rest on the dipoles of the film's faces, which the potential and the assumed amount of hydrogen set, and the standard errors leave that out. The potential feels no long-range field, and nothing keeps a film unpolarised. So a stack's barriers are for the film's middle, between faces whose own can differ by 2 eV. An insulator that is grown on a sheet may meet it quite differently, and its screening of the sheet's gap isn't included.", "A stack has a gap if r²SCAN gives it over 0.3 eV at its one k-point. The others are averaged in, and the mean is unsound if they are the majority.", "By our own rule, a cell is partly crystallised if its cations' strongest Bragg peak is over half a perfect crystal's. Glassy ones have 0.15 to 0.4 of it, and some lie between.", "The hybrid's gaps of these glasses can miss those of real films by about 2 eV either way. Silica's is 9.9 eV against a measured 8.9 (Afanas'ev and Stesmans, 2000).", "The quick quench leaves defects in some films, such as molecules of water, or silicon with under four anions."], "this_stack": {"electron_barrier_ev": -2.211, "hole_barrier_ev": 3.01, "r2scan_gap_at_one_k_point_ev": 0.292}, "mean_of_all_stacks": {"electron_barrier_ev": -2.174, "hole_barrier_ev": 2.972, "percent_with_a_gap": 56.25}, "partly_crystallised": false, "strongest_bragg_peak_of_the_cations": 0.277, "closest_pair_across_without_hydrogen": {"atoms": "S–O", "angstrom": 2.71}, "hydrogens_on_no_anion": 0, "oxygens_with_two_or_more_hydrogens": 1, "quench_ps": 14.7, "structure_from_learned_potential": {"lattice_angstrom": [[10.97, 0.0, 0.0], [-5.485, 9.5, 0.0], [0.0, 0.0, 26.03]], "sites_fractional": [["W", 0.1853, 0.6997, 0.0444], ["S", 0.8518, 0.367, 0.9865], ["S", 0.8519, 0.3658, 0.1058], ["W", 0.352, 0.0322, 0.0449], ["S", 0.0165, 0.6974, 0.9852], ["S", 0.0193, 0.6998, 0.105], ["W", 0.1844, 0.1991, 0.0445], ["S", 0.8518, 0.865, 0.985], ["S", 0.8517, 0.8659, 0.1048], ["W", 0.3513, 0.5326, 0.0446], ["S", 0.0172, 0.1992, 0.9847], ["S", 0.017, 0.1978, 0.1042], ["W", 0.5181, 0.8657, 0.0452], ["S", 0.1844, 0.5319, 0.9844], ["S", 0.1852, 0.5342, 0.1041], ["W", 0.5178, 0.3652, 0.0447], ["S", 0.1851, 0.0324, 0.9849], ["S", 0.1848, 0.0331, 0.1046], ["W", 0.6845, 0.6987, 0.045], ["S", 0.3515, 0.3659, 0.9847], ["S", 0.351, 0.3657, 0.1042], ["W", 0.8507, 0.0316, 0.0447], ["S", 0.5186, 0.6995, 0.9849], ["S", 0.5172, 0.6981, 0.1049], ["W", 0.6847, 0.1989, 0.0457], ["S", 0.3525, 0.8664, 0.9846], ["S", 0.3511, 0.8658, 0.1049], ["W", 0.8513, 0.5322, 0.0458], ["S", 0.5188, 0.1988, 0.9852], ["S", 0.5172, 0.1993, 0.1051], ["W", 0.0182, 0.8652, 0.0448], ["S", 0.6853, 0.5321, 0.9853], ["S", 0.6832, 0.5316, 0.1052], ["W", 0.018, 0.3659, 0.0452], ["S", 0.6843, 0.0321, 0.9856], ["S", 0.6853, 0.0325, 0.1054], ["O", 0.8651, 0.2904, 0.2408], ["O", 0.405, 0.8882, 0.6226], ["O", 0.1072, 0.609, 0.4635], ["O", 0.0666, 0.6531, 0.5749], ["Sn", 0.2397, 0.6563, 0.7462], ["Sn", 0.9963, 0.3948, 0.4751], ["O", 0.4387, 0.056, 0.8545], ["O", 0.2562, 0.2626, 0.6869], ["Sn", 0.3541, 0.1752, 0.7232], ["O", 0.1736, 0.3693, 0.1914], ["Sn", 0.8297, 0.9508, 0.3333], ["O", 0.765, 0.4474, 0.7683], ["Sn", 0.389, 0.4902, 0.7081], ["Sn", 0.5474, 0.3898, 0.6142], ["Sn", 0.7453, 0.4419, 0.3786], ["O", 0.4772, 0.1266, 0.5197], ["Sn", 0.5283, 0.0058, 0.7979], ["O", 0.4802, 0.4161, 0.5394], ["Sn", 0.0326, 0.3883, 0.6736], ["O", 0.211, 0.4401, 0.4907], ["O", 0.5447, 0.04, 0.4213], ["O", 0.7072, 0.1982, 0.7974], ["Sn", 0.121, 0.6224, 0.3401], ["O", 0.9014, 0.519, 0.872], ["O", 0.6932, 0.2468, 0.3471], ["Sn", 0.2977, 0.5922, 0.4319], ["O", 0.56, 0.3531, 0.4394], ["O", 0.2101, 0.0406, 0.7807], ["O", 0.6783, 0.727, 0.5709], ["O", 0.1178, 0.4574, 0.3886], ["Sn", 0.7029, 0.2784, 0.7172], ["O", 0.4049, 0.3561, 0.767], ["O", 0.1177, 0.8549, 0.8803], ["Sn", 0.5602, 0.777, 0.5325], ["O", 0.9441, 0.2071, 0.4379], ["O", 0.9245, 0.5648, 0.3438], ["O", 0.0054, 0.8454, 0.4552], ["Sn", 0.0515, 0.734, 0.5025], ["O", 0.372, 0.6461, 0.5635], ["O", 0.1582, 0.4586, 0.6101], ["O", 0.7395, 0.2184, 0.9012], ["Sn", 0.7479, 0.1489, 0.4052], ["O", 0.2273, 0.1364, 0.4782], ["O", 0.7647, 0.99, 0.2632], ["Sn", 0.5214, 0.879, 0.6842], ["O", 0.1811, 0.6222, 0.825], ["O", 0.1468, 0.5729, 0.2704], ["O", 0.1085, 0.7415, 0.7642], ["O", 0.4403, 0.5496, 0.3962], ["O", 0.5743, 0.1426, 0.2225], ["O", 0.9728, 0.1872, 0.6473], ["O", 0.1983, 0.9982, 0.6823], ["O", 0.7151, 0.9192, 0.3987], ["O", 0.5819, 0.9702, 0.537], ["Sn", 0.5306, 0.7041, 0.8331], ["Sn", 0.8654, 0.4751, 0.5841], ["Sn", 0.052, 0.8822, 0.7376], ["O", 0.9807, 0.0185, 0.7193], ["O", 0.4006, 0.1599, 0.6099], ["O", 0.024, 0.0364, 0.3663], ["Sn", 0.4349, 0.3924, 0.8436], ["Sn", 0.7854, 0.761, 0.6351], ["Sn", 0.0705, 0.2517, 0.3706], ["O", 0.5839, 0.4303, 0.3365], ["Sn", 0.7333, 0.3457, 0.8473], ["O", 0.2369, 0.2739, 0.4049], ["O", 0.1219, 0.6184, 0.679], ["O", 0.1372, 0.2899, 0.2992], ["Sn", 0.0661, 0.3757, 0.251], ["Sn", 0.6482, 0.5181, 0.4892], ["O", 0.1843, 0.4467, 0.7282], ["O", 0.5, 0.1308, 0.7444], ["O", 0.7527, 0.6072, 0.4204], ["O", 0.4024, 0.5383, 0.8755], ["O", 0.4114, 0.6319, 0.7694], ["O", 0.4279, 0.7696, 0.4718], ["O", 0.6066, 0.6124, 0.7007], ["O", 0.7323, 0.7462, 0.3276], ["O", 0.2398, 0.8965, 0.5309], ["O", 0.8596, 0.3998, 0.656], ["O", 0.387, 0.863, 0.7432], ["Sn", 0.0283, 0.6882, 0.835], ["O", 0.1947, 0.2101, 0.577], ["Sn", 0.2454, 0.6782, 0.6149], ["O", 0.8413, 0.572, 0.5171], ["O", 0.1925, 0.8396, 0.3241], ["O", 0.5397, 0.8788, 0.8502], ["O", 0.6093, 0.6799, 0.4762], ["Sn", 0.7371, 0.6098, 0.7529], ["Sn", 0.5487, 0.0962, 0.5914], ["O", 0.3835, 0.6721, 0.6739], ["Sn", 0.6447, 0.7041, 0.3976], ["Sn", 0.2567, 0.042, 0.855], ["O", 0.6419, 0.1, 0.661], ["O", 0.7084, 0.8925, 0.6577], ["Sn", 0.8316, 0.0646, 0.7033], ["Sn", 0.2898, 0.1088, 0.543], ["O", 0.8822, 0.7318, 0.6984], ["Sn", 0.4249, 0.3313, 0.3828], ["O", 0.6558, 0.9604, 0.7472], ["O", 0.5341, 0.9761, 0.3119], ["O", 0.5584, 0.33, 0.6864], ["O", 0.8631, 0.1528, 0.3404], ["Sn", 0.0995, 0.1002, 0.6457], ["Sn", 0.4182, 0.9469, 0.4829], ["Sn", 0.3915, 0.9547, 0.3614], ["O", 0.8151, 0.3512, 0.4344], ["O", 0.7527, 0.8247, 0.8642], ["O", 0.2692, 0.2191, 0.8738], ["Sn", 0.6958, 0.1487, 0.2796], ["O", 0.6625, 0.3107, 0.5805], ["O", 0.882, 0.2593, 0.7277], ["O", 0.3358, 0.1145, 0.3674], ["O", 0.5764, 0.3597, 0.8753], ["O", 0.6171, 0.5863, 0.814], ["O", 0.9027, 0.7642, 0.7993], ["O", 0.3133, 0.7258, 0.3729], ["O", 0.4192, 0.4665, 0.6288], ["Sn", 0.2914, 0.4275, 0.5639], ["O", 0.2709, 0.9056, 0.4273], ["Sn", 0.158, 0.0142, 0.4179], ["O", 0.9708, 0.9198, 0.61], ["O", 0.7486, 0.5612, 0.6161], ["O", 0.9186, 0.3531, 0.5437], ["H", 0.6324, 0.2185, 0.1995], ["H", 0.182, 0.8636, 0.2895], ["H", 0.2296, 0.3306, 0.2041], ["H", 0.6876, 0.9025, 0.2504], ["H", 0.1969, 0.5578, 0.8455], ["H", 0.8198, 0.8115, 0.8417], ["H", 0.6475, 0.1346, 0.8999], ["H", 0.7819, 0.9233, 0.8666]]}, "structure_after_r2scan": {"lattice_angstrom": [[10.97, 0.0, 0.0], [-5.485, 9.5, 0.0], [0.0, 0.0, 26.03]], "sites_fractional": [["W", 0.1956, 0.711, 0.0417], ["S", 0.8619, 0.3786, 0.9834], ["S", 0.8631, 0.3773, 0.1033], ["W", 0.3629, 0.0441, 0.0419], ["S", 0.0271, 0.7084, 0.9822], ["S", 0.03, 0.7118, 0.1025], ["W", 0.1955, 0.2111, 0.0412], ["S", 0.8624, 0.8765, 0.9815], ["S", 0.8627, 0.8773, 0.1019], ["W", 0.362, 0.544, 0.0416], ["S", 0.0282, 0.211, 0.9811], ["S", 0.0278, 0.2089, 0.1013], ["W", 0.5285, 0.8767, 0.0424], ["S", 0.1952, 0.5438, 0.9813], ["S", 0.1958, 0.5451, 0.1017], ["W", 0.5289, 0.377, 0.0418], ["S", 0.1965, 0.0442, 0.9814], ["S", 0.1957, 0.0445, 0.1016], ["W", 0.6955, 0.7106, 0.0419], ["S", 0.3631, 0.3781, 0.9815], ["S", 0.3618, 0.3769, 0.1017], ["W", 0.8618, 0.0432, 0.0415], ["S", 0.5291, 0.7113, 0.9818], ["S", 0.5285, 0.7098, 0.1023], ["W", 0.6961, 0.2109, 0.0427], ["S", 0.3627, 0.8773, 0.9816], ["S", 0.3617, 0.8772, 0.1023], ["W", 0.8621, 0.5441, 0.043], ["S", 0.5306, 0.2106, 0.9819], ["S", 0.5284, 0.2108, 0.1024], ["W", 0.0292, 0.8769, 0.0416], ["S", 0.6964, 0.5439, 0.9819], ["S", 0.6942, 0.5438, 0.1025], ["W", 0.0289, 0.3774, 0.0421], ["S", 0.694, 0.0431, 0.9826], ["S", 0.6961, 0.0432, 0.1026], ["O", 0.8645, 0.2861, 0.2445], ["O", 0.4022, 0.8841, 0.623], ["O", 0.1046, 0.6032, 0.4647], ["O", 0.0632, 0.6472, 0.5759], ["Sn", 0.2337, 0.6523, 0.7484], ["Sn", 0.9936, 0.389, 0.4765], ["O", 0.4328, 0.0619, 0.8526], ["O", 0.2487, 0.2603, 0.6877], ["Sn", 0.3472, 0.1745, 0.7244], ["O", 0.1764, 0.3743, 0.1917], ["Sn", 0.8218, 0.9414, 0.3361], ["O", 0.7625, 0.4467, 0.7683], ["Sn", 0.3874, 0.4907, 0.7088], ["Sn", 0.5447, 0.3855, 0.6152], ["Sn", 0.7416, 0.4374, 0.3801], ["O", 0.4722, 0.1214, 0.521], ["Sn", 0.5164, 0.004, 0.797], ["O", 0.4745, 0.4069, 0.5405], ["Sn", 0.0292, 0.3845, 0.6755], ["O", 0.2071, 0.4334, 0.4923], ["O", 0.5422, 0.0348, 0.4235], ["O", 0.6953, 0.1956, 0.7959], ["Sn", 0.118, 0.6165, 0.3418], ["O", 0.8957, 0.523, 0.8713], ["O", 0.6917, 0.2442, 0.3485], ["Sn", 0.2936, 0.5863, 0.4339], ["O", 0.5543, 0.3448, 0.4408], ["O", 0.2047, 0.0411, 0.7818], ["O", 0.6766, 0.725, 0.5715], ["O", 0.1133, 0.4496, 0.3904], ["Sn", 0.6976, 0.2757, 0.7183], ["O", 0.405, 0.3586, 0.767], ["O", 0.1152, 0.86, 0.8807], ["Sn", 0.5563, 0.7721, 0.5335], ["O", 0.9387, 0.2003, 0.4399], ["O", 0.9238, 0.5651, 0.3481], ["O", 0.0027, 0.8378, 0.4558], ["Sn", 0.0482, 0.7275, 0.5037], ["O", 0.3678, 0.6404, 0.564], ["O", 0.1548, 0.4538, 0.6117], ["O", 0.7675, 0.2267, 0.8958], ["Sn", 0.7439, 0.1468, 0.4071], ["O", 0.2206, 0.126, 0.48], ["O", 0.7659, 0.9851, 0.2653], ["Sn", 0.517, 0.8739, 0.6852], ["O", 0.1782, 0.6225, 0.827], ["O", 0.1423, 0.5648, 0.2729], ["O", 0.1039, 0.7387, 0.7651], ["O", 0.4325, 0.5405, 0.3974], ["O", 0.5667, 0.1336, 0.2275], ["O", 0.967, 0.184, 0.6479], ["O", 0.1931, 0.9961, 0.683], ["O", 0.7086, 0.9078, 0.4017], ["O", 0.5797, 0.9662, 0.5383], ["Sn", 0.53, 0.7102, 0.8328], ["Sn", 0.8619, 0.4705, 0.5855], ["Sn", 0.0488, 0.8808, 0.7385], ["O", 0.9719, 0.0133, 0.7199], ["O", 0.3976, 0.1547, 0.6116], ["O", 0.0172, 0.0272, 0.3679], ["Sn", 0.4363, 0.3989, 0.8442], ["Sn", 0.7798, 0.7561, 0.6367], ["Sn", 0.0645, 0.2436, 0.3723], ["O", 0.5795, 0.4254, 0.3384], ["Sn", 0.7329, 0.3457, 0.847], ["O", 0.2308, 0.2617, 0.4058], ["O", 0.12, 0.6163, 0.6802], ["O", 0.131, 0.2809, 0.3011], ["Sn", 0.0664, 0.3696, 0.2514], ["Sn", 0.643, 0.5094, 0.4908], ["O", 0.1813, 0.4452, 0.7298], ["O", 0.49, 0.1232, 0.7412], ["O", 0.7475, 0.6006, 0.4222], ["O", 0.4033, 0.5451, 0.8754], ["O", 0.4093, 0.633, 0.7695], ["O", 0.424, 0.7647, 0.4732], ["O", 0.6067, 0.6141, 0.7011], ["O", 0.7259, 0.7376, 0.3296], ["O", 0.2359, 0.8902, 0.5323], ["O", 0.8572, 0.3971, 0.6571], ["O", 0.3796, 0.8578, 0.7426], ["Sn", 0.0276, 0.6925, 0.8368], ["O", 0.1908, 0.2055, 0.5782], ["Sn", 0.2424, 0.6734, 0.6161], ["O", 0.8374, 0.5659, 0.5181], ["O", 0.1917, 0.8335, 0.3247], ["O", 0.5274, 0.8793, 0.8499], ["O", 0.5975, 0.6664, 0.478], ["Sn", 0.7367, 0.6103, 0.7537], ["Sn", 0.5453, 0.0916, 0.5928], ["O", 0.3826, 0.668, 0.6734], ["Sn", 0.637, 0.6943, 0.3993], ["Sn", 0.252, 0.0494, 0.8571], ["O", 0.64, 0.0971, 0.662], ["O", 0.7038, 0.8897, 0.6578], ["Sn", 0.8247, 0.0619, 0.7036], ["Sn", 0.2857, 0.1032, 0.545], ["O", 0.8816, 0.7287, 0.6986], ["Sn", 0.42, 0.3226, 0.3839], ["O", 0.6503, 0.9557, 0.7483], ["O", 0.5378, 0.9706, 0.3164], ["O", 0.5567, 0.3306, 0.6874], ["O", 0.8559, 0.1435, 0.3433], ["Sn", 0.0925, 0.0957, 0.6468], ["Sn", 0.4147, 0.942, 0.4847], ["Sn", 0.3889, 0.9468, 0.363], ["O", 0.812, 0.3476, 0.4364], ["O", 0.753, 0.8431, 0.8575], ["O", 0.2658, 0.2285, 0.8724], ["Sn", 0.6953, 0.1425, 0.2815], ["O", 0.6595, 0.3052, 0.5815], ["O", 0.878, 0.2561, 0.7292], ["O", 0.3337, 0.107, 0.3684], ["O", 0.5748, 0.3589, 0.8742], ["O", 0.6169, 0.5916, 0.8143], ["O", 0.9016, 0.7674, 0.7993], ["O", 0.3103, 0.7191, 0.3747], ["O", 0.4172, 0.4631, 0.6299], ["Sn", 0.2876, 0.4222, 0.5659], ["O", 0.2685, 0.8998, 0.4287], ["Sn", 0.1545, 0.0077, 0.4187], ["O", 0.9655, 0.9154, 0.6109], ["O", 0.7449, 0.5574, 0.6162], ["O", 0.9146, 0.3482, 0.5447], ["H", 0.6184, 0.2045, 0.2018], ["H", 0.1817, 0.8567, 0.2898], ["H", 0.2363, 0.3376, 0.2023], ["H", 0.6973, 0.8999, 0.2481], ["H", 0.1991, 0.564, 0.8491], ["H", 0.8213, 0.8249, 0.8381], ["H", 0.6923, 0.1306, 0.8912], ["H", 0.785, 0.9426, 0.8592]]}, "definitions": "The barrier for holes is the channel's valence edge less the insulator's, and that for electrons is the insulator's conduction edge less the channel's. By our own rule, the glass's valence edge passes over one filled level for every 20 anions, which in oxides usually puts it 0.2 to 0.7 eV under the highest, and with nitrogen can put it further. Its conduction edge passes over up to as many empty levels that are spread over fewer than ten atoms.", "run_times": ["r²SCAN and HSE06 on the channel in our DFT code, 2 runs (3 to 12 atoms): 22 to 28 s each on 16 vCPUs (AMD EPYC, Intel Xeon).", "melt, quench and vibrations of the glass with PET-MAD, 6 runs (111 atoms): 838 to 2,584 s each on 4 vCPUs (AMD EPYC, Intel Xeon).", "r²SCAN relaxation of the glass in our DFT code, 6 runs (111 atoms): 96 to 337 s each on 16 vCPUs (AMD EPYC).", "levels of the glass in our DFT code, once with HSE06 and twice with dielectric-dependent PBE0, 6 runs (111 atoms): 281 to 1,157 s each on 16 vCPUs (AMD EPYC, Intel Xeon).", "melt and quench of the film with PET-MAD, 16 runs (132 atoms): 1,699 to 2,839 s each on 4 vCPUs (AMD EPYC).", "relaxation of the sheet on the film with PET-MAD and D3, 16 runs (168 atoms): 513 to 795 s each on 4 vCPUs (AMD EPYC).", "r²SCAN+rVV10 relaxation of the stack in our DFT code, 16 runs (168 atoms): 69 to 155 s each on 16 vCPUs (AMD EPYC, Intel Xeon)."]}